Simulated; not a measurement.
{"formula": "PbBiSbO6", "space_group": "P-31c", "property": "electric field gradients and quadrupole couplings", "method": {"name": "r²SCAN", "program": "dft", "known_error": "In our tests on 74 crystals, 83 quadrupole couplings of various elements lay typically 10% from the measured ones, and within 25% four times in five, though small ones can be far off."}, "notes": ["The gradients are for atoms at rest. Vzz is the tensor's principal value of largest size. A coupling is the size of eQVzz/h, for the isotope's tabulated quadrupole moment Q (Stone, IAEA, INDC(NDS)-0833, 2021, and for Bi arXiv:2503.19488). The gradients are calculated with harder PAW data than usual, which can change the gradients at elements other than Bi by about a tenth.", "Spin–orbit coupling is left out, which can move the gradients at and beside Pb, Bi and Sb. In our tests it moved some heavy elements' by next to nothing, and Bi's in Bi₂Se₃ by over half.", "The remaining notes are on the crystal's structure and ground state.", "The gap in r²SCAN is typically 20 to 30% too narrow, by our tests.", "With spin–orbit coupling a gap in r²SCAN is usually too narrow, so it needn't be nearer the real one than the gap without."], "structure": {"cell": {"a": 5.491, "c": 9.83}, "sites": [["Pb", "2c", "1/3", "2/3", 0.25], ["Bi", "2b", 0, 0, 0], ["Sb", "2d", "2/3", "1/3", 0.25], ["O", "12i", 0.0243, 0.3716, 0.6368]], "relaxed_in": "r²SCAN", "starting_structure": "a calculated one from the Alexandria database"}, "values": {"sites": {"Pb": {"Vzz_1e21_V_per_m2": 19.0, "asymmetry": 0.0}, "Bi": {"Vzz_1e21_V_per_m2": -4.36, "asymmetry": 0.0, "Vzz_axis": "along c", "isotope": "209Bi", "quadrupole_coupling_size_MHz": 44.5, "highest_NQR_line_MHz": 7.42}, "Sb": {"Vzz_1e21_V_per_m2": 4.16, "asymmetry": 0.0, "isotope": "121Sb", "quadrupole_coupling_size_MHz": 54.6, "highest_NQR_line_MHz": 16.4}, "O": {"Vzz_1e21_V_per_m2": -10.5, "asymmetry": 0.29, "isotope": "17O", "quadrupole_coupling_size_MHz": 6.47, "highest_NQR_line_MHz": 1.91}}}, "ground_state": {"method": "r²SCAN", "program": "dft", "energy_above_hull_meV_per_atom": 37, "magnetic_order": "none"}, "notes_on_the_results": {"notes": ["By Löwdin's projections, Bi's p orbital along the axis of Vzz holds 0.50 electrons, and the two across it 0.47 each on average. These counts move charge from anions to cations, so they compare only between sites with like neighbours, and to about 0.03 electron. In our tests an imbalance of under 0.2 electron followed the gradient poorly."]}, "run_times": {"this_property": ["r²SCAN single point with electric field gradients (18 atoms, 196 k-points, 800 eV cutoff): 43 s on 4 vCPUs (Intel Xeon).", "r²SCAN single point (18 atoms, 196 k-points): 40 s on 4 vCPUs (Intel Xeon).", "Together these used 5.5 vCPU-minutes."]}}